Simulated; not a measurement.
{"formula": "La6As2P3S", "space_group": "C2/m", "property": "relaxed structure and formation energy", "method": {"name": "r²SCAN+rVV10", "program": "dft"}, "notes": ["A learned potential took the relaxation's first steps, and DFT finished it. No distortion of lower symmetry was looked for, except any that an order of spins or orbitals brings, so the crystal may be unstable against one.", "The hull is built from a list of measured and predicted phases of these elements, in the same method. Most of those were relaxed by a learned potential and then loosely by DFT, which in a few left the potential's cell as it was.", "The states at the Fermi level are averaged over about 0.1 eV.", "A label such as La1 counts that element's sites, in the structure's order.", "Our list of phases has no other structure of this formula, so none was compared."], "values": {"formation_energy_eV_per_atom": -1.964, "energy_above_hull_meV_per_atom": 6, "cohesive_energy_eV_per_atom": 5.73, "band_gap_eV": 0.0, "states_at_fermi_level_per_eV_per_atom": 0.2, "unenhanced_sommerfeld_coefficient_mJ_per_K2_per_mol_of_atoms": 0.47, "density_g_per_cm3": 5.51, "volume_Å3_per_atom": 27.86, "magnetic_order": "none", "dimensions_of_bonding": 3, "is_polar": false, "nearest_neighbours_Å": {"La–P": 2.99, "La–As": 3.03, "La–S": 3.05}, "neighbours": {"La1": "3 P (1 at 3.01 and 2 at 3.02 Å) and 3 As (2 at 3.06 and 1 at 3.08 Å) [LaP₃As₃ octahedron]", "La2": "3 P (2 at 3.00 and 1 at 3.03 Å), 2 As at 3.04 Å and 1 S at 3.05 Å [LaP₃As₂S octahedron]", "La3": "3 P (1 at 2.99 and 2 at 3.01 Å), 1 As at 3.03 Å and 2 S at 3.06 Å [LaP₃AsS₂ octahedron]", "As": "6 La at 3.03 to 3.08 Å", "P1 and P2": "6 La at 2.99 to 3.03 Å", "S": "6 La (2 at 3.05 and 4 at 3.06 Å)"}, "lowest_mixture_of_other_formulas": [{"formula": "La6P5S", "space_group": "C2/m", "share_of_atoms": 0.6, "formation_energy_eV_per_atom": -1.971, "structure_is_from": "Alexandria"}, {"formula": "La6As5S", "space_group": "C2/m", "share_of_atoms": 0.4, "formation_energy_eV_per_atom": -1.968, "structure_is_from": "Alexandria"}], "energy_above_that_mixture_meV_per_atom": 6}, "structure": {"cell": {"a": 18.688, "b": 4.287, "c": 8.576, "beta": 103.34}, "sites": [["La", "4i", 0.1657, 0, 0.0862], ["La", "4i", 0.1677, 0, 0.5798], ["La", "4i", 0.4984, 0, 0.7536], ["As", "4i", 0.3348, 0, 0.1694], ["P", "2a", 0, 0, 0], ["P", "4i", 0.3341, 0, 0.6656], ["S", "2c", 0, 0, 0.5]], "relaxed_in": "r²SCAN+rVV10", "before_relaxation": {"source": "a calculated one from the Alexandria database", "space_group": "C2/m", "cell": {"a": 18.707, "b": 4.292, "c": 8.592, "beta": 103.35}, "sites": [["La", "4i", 0.1654, 0, 0.0865], ["La", "4i", 0.1675, 0, 0.579], ["La", "4i", 0.4982, 0, 0.7536], ["As", "4i", 0.3348, 0, 0.1695], ["P", "2a", 0, 0, 0], ["P", "4i", 0.334, 0, 0.6657], ["S", "2c", 0, 0, 0.5]]}}, "notes_on_the_results": {"notes": ["Through its 3 As and 3 P, La1 shares edges with 12 La, and corners with 6 La (La–P/As–La 179 to 180°). Through its 2 As, 3 P and 1 S, La2 shares edges with 12 La, and corners with 6 La (La–P/S/As–La 179 to 180°). Through its 1 As, 3 P and 2 S, La3 shares edges with 12 La, and corners with 6 La (La–P/As/S–La 179 to 180°).", "The formation energy is relative to double hcp La, grey As, black P (measured enthalpies usually start from red P or else from white P, which lies higher) and orthorhombic S₈.", "No lower state came from starting with parallel spins."], "on_the_method": {"known_error": "On compounds with a large volume per atom in our tests, it missed measured formation enthalpies by 0.06 eV per atom and volumes by 1.7% on average. Its competing phases and elements may have used any of our builds. Put on one zero, their energies agreed within 0.13 meV per atom in nine of ten, but about one magnetic run in fifty ended in another state."}}, "run_times": {"relaxation_and_ground_state": ["The learned potential PET-MAD, first guess at the structure, which DFT may not use (12 atoms): 9 s on 4 vCPUs (Intel Xeon).", "r²SCAN+rVV10 single point (12 atoms, 36 k-points, spin-polarised): 25 s on 4 vCPUs (AMD EPYC).", "r²SCAN+rVV10 single point, 4 runs (12 atoms): from 8 s (96 k-points, light settings) to 15 s (288 k-points) on 16 vCPUs (AMD EPYC), summing to 43 s.", "r²SCAN+rVV10 relaxation (12 atoms, 135 k-points, 4 steps): 14 s on 16 vCPUs (AMD EPYC).", "r²SCAN+rVV10 single point with band energies (12 atoms, 135 k-points, bands at 196 k-points): 21 s on 16 vCPUs (AMD EPYC).", "Together these used 23 vCPU-minutes."]}}